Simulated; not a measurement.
{"formula": "Fr2In4O7", "space_group": "P-31m", "property": "spin–orbit splittings at the band edges", "method": {"name": "r²SCAN with spin–orbit coupling", "program": "dft", "known_error": "In our tests on 11 semiconductors with no atom heavier than tellurium, r²SCAN's split-off energies were typically 5% under the measured ones (in Carrier and Wei, arXiv:cond-mat/0403409), while its gaps are usually too narrow, and its spin splittings have had only one test against measurement (Sakano et al., arXiv:1205.3005)."}, "notes": ["The bands, and so the gap, were made self-consistent with spin–orbit coupling, with no atom moved.", "The crystal has an inversion, which with time reversal keeps every level twofold, so no band's spins are split.", "The remaining notes are on the crystal's structure and ground state.", "Nearly all the compounds of Fr from which the hull is built are copies of like elements' compounds, so a missing competing phase is likelier than usual.", "The gap of an oxide of Zn, Cd, In or tetravalent Sn in r²SCAN is often half the real one."], "caution": "Some of these results are doubtful; see the notes after them.", "structure": {"cell": {"a": 5.785, "c": 7.503}, "sites": [["Fr", "2c", "1/3", "2/3", 0], ["In", "2d", "1/3", "2/3", 0.5], ["In", "2e", 0, 0, 0.2774], ["O", "1a", 0, 0, 0], ["O", "6k", 0.3504, 0, 0.3445]], "relaxed_in": "r²SCAN", "starting_structure": "a guess, made by putting other elements into another crystal's structure, with its cell estimated from like compounds, by learned potentials and a fit to DFT's volumes"}, "values": {"r²SCAN_gap_without_the_coupling_eV": 1.85, "r²SCAN_gap_with_the_coupling_eV": 1.76, "valence_top_at": "Γ", "conduction_bottom_at": "Γ", "valence_spin_splitting_meV": 0, "valence_spin_splitting_coefficient_α_eV_Å": 0, "conduction_spin_splitting_meV": 0, "conduction_spin_splitting_coefficient_α_eV_Å": 0}, "ground_state": {"method": "r²SCAN", "program": "dft", "energy_above_hull_meV_per_atom": 48, "magnetic_order": "none"}, "notes_on_the_results": {"notes": ["Without the coupling, the valence edge at Γ has three levels within 224 meV. With it, the second pair of levels there lies 168 meV lower than the first, and the third 317 meV lower. The closest fit to one threefold level has a split-off energy of 178 meV. That doesn't count as a value, since without the coupling another level lies only 21 meV beyond them, and may be among those pairs.", "Without the coupling, the conduction edge isn't a threefold level that lies clear of the other bands, so it gets no split-off energy."]}, "run_times": {"this_property": ["r²SCAN+SOC single point with band energies (13 atoms, 48 k-points, with a search for the band edges over many further k-points): 2.1 min on 16 vCPUs (Intel Xeon)."]}}